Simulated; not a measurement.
{"formula": "TlIn4Br5", "space_group": "Immm", "property": "spin–orbit splittings at the band edges", "method": {"name": "r²SCAN with spin–orbit coupling", "program": "dft", "known_error": "In our tests on 11 semiconductors with no atom heavier than tellurium, r²SCAN's split-off energies were typically 5% under the measured ones (in Carrier and Wei, arXiv:cond-mat/0403409), while its gaps are usually too narrow, and its spin splittings have had only one test against measurement (Sakano et al., arXiv:1205.3005)."}, "notes": ["The bands, and so the gap, were made self-consistent with spin–orbit coupling, with no atom moved.", "The crystal has an inversion, which with time reversal keeps every level twofold, so no band's spins are split.", "Coordinates of k are in the reciprocal axes of the conventional cell.", "The remaining notes are on the crystal's structure and ground state.", "Without spin–orbit coupling, the gap in r²SCAN+rVV10 of a halide of Tl or Pb is typically about 10% too narrow."], "values": {"r²SCAN_gap_without_the_coupling_eV": 1.39, "r²SCAN_gap_with_the_coupling_eV": 1.32, "valence_top_at": "zone-boundary point k = (0.5, 0.5, 0)", "conduction_bottom_at": "zone-boundary point k = (0, 0.5, 0.5)", "valence_spin_splitting_meV": 0, "valence_spin_splitting_coefficient_α_eV_Å": 0, "conduction_spin_splitting_meV": 0, "conduction_spin_splitting_coefficient_α_eV_Å": 0}, "structure": {"cell": {"a": 4.644, "b": 6.562, "c": 23.172}, "sites": [["Tl", "2a", 0, 0, 0], ["In", "4i", 0, 0, 0.2008], ["In", "4i", 0, 0, 0.4002], ["Br", "2d", 0.5, 0, 0.5], ["Br", "4j", 0.5, 0, 0.1013], ["Br", "4j", 0.5, 0, 0.3006]], "relaxed_in": "r²SCAN+rVV10", "starting_structure": "a calculated one from the Alexandria database"}, "ground_state": {"method": "r²SCAN+rVV10", "program": "dft", "energy_above_hull_meV_per_atom": 68, "magnetic_order": "none"}, "notes_on_the_results": {"notes": ["Without the coupling, neither edge is a threefold level that lies clear of the other bands, so no split-off energy is given."]}, "run_times": {"this_property": ["r²SCAN single point, 2 runs (10 atoms): 8 s (25 k-points) and 21 s (120 k-points) on 4 vCPUs (Intel Xeon).", "r²SCAN single point with band energies, 2 runs (10 atoms, 25 k-points): 20 s (bands at 59 k-points) and 29 s (bands at 36 k-points) on 4 vCPUs (Intel Xeon).", "r²SCAN+SOC single point with band energies (10 atoms, 25 k-points, with a search for the band edges over many further k-points): 20 s on 16 vCPUs (Intel Xeon).", "Together these used 11 vCPU-minutes."]}}